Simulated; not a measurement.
{"subject": "A step of wet etching: the Ge–Si bond of GeH₂(SiH₃)–SiH₃, attacked in water by HF with H₃O⁺, with 3 further water molecules", "context": "The cluster is a free molecule that stands for one site of SiGe, with no lattice to hold it. The etchant is met in acidified HF. Clusters and etchants are crossed systematically, so this needn't be a workable etch, and one step's rate isn't a film's etch rate.", "cluster_smiles": "[SiH3][GeH2:1][SiH3:2]", "etchant_smiles": "[FH:3].[OH3+]", "numbered_atoms": "1 is the centre, 2 leaves it, and 3 or an atom like it attacks. Protons on N, O, S and halogens are free to move, so the names are of the starting forms.", "total_charge": 1, "method": {"search": "A learned potential (OrbMol-v2), with a correction for the solvent that we fitted to DFT, searched at random for the complexes, intermediates and saddles, with protons passing directly or by way of the other molecules. It kept only paths on which the named etchant breaks the named bond, though a water may bind the centre too, and which leave the cluster's other bonds whole. So an attack by another of the molecules, on another bond or on a capping group may be faster. Most of that search ran on a quicker network that we taught to copy the potential, which then refined the lowest. All structures are closed shells, so no path by way of radicals, or of the solid's own electrons and holes, was searched.", "structures_and_vibrations": "B3LYP-D4 in PySCF, in a C-PCM continuum of water with SMD's radii (but at least 2 Å for metals), then converged the lowest candidates, followed each saddle downhill to both its ends by relaxations in short steps, and gave the vibrations, by differences of its forces. Its basis is def2-SVP on H to F, and def2-TZVP on heavier atoms without the main groups' f functions, with diffuse functions on N, chalcogens and halogens. Every structure, vibration and energy here is from DFT or beyond. ", "energies": "Final energies are single points by PySCF, in the def2-TZVPD basis with density fitting, in SMD's continuum of water at 25 °C, with SMD18's radii for Br and I and at least 2 Å for each metal. Elements past Kr have def2's scalar-relativistic core potentials, and there is no other relativity, no spin–orbit coupling and no counterpoise correction. The second continuum is C-PCM, with 1.2 times the van der Waals radii (1.32 Å for H, and at least 2.4 Å for metals) and no surface tensions. The values in a vacuum are on the same structures. There most ions with two or more negative charges don't bind their last electrons, which only the basis holds in. CCSD(T) is a composite estimate of its basis limit in a vacuum, with ωB97M-V's solvation energy added: Hartree–Fock in quadruple zeta, MP2's correlation extrapolated from triple and quadruple zeta (both by PySCF), and Psi4's DLPNO-CCSD(T) less its local MP2 in triple zeta, with its normal cut-offs, but for a tight one on pairs and looser ones on triples. The bases are jun-cc-pV(n+d)Z for H, B to F and Al to Cl, cc-pwCVnZ for the d block, and aug-cc-pwCVnZ less its highest diffuse shell for the heavier p block, with core potentials from Cu on. The d block's outer cores and the heavier p block's d shells are correlated, and other cores are frozen. On 14 small reactions of ours, the local approximation was 0.014 eV (0.6% of their mean size) from canonical CCSD(T) on average, and at most 0.04 eV (3%), and bound every complex a little too weakly.", "charges_and_bond_orders": "Charges, Wiberg's bond orders (both in intrinsic atomic orbitals) and frontier levels are ωB97M-V's in SMD. Atoms are numbered by their lines in that point's own structure, and angles are in degrees.", "free_energies": "A free energy adds to each method's energy the zero-point and thermal terms of a rigid rotor and harmonic oscillator, with Grimme's free-rotor entropy for soft modes, at 1 mol/L. Each state is the lowest arrangement that was found for it, with no symmetry number or entropy of conformers, so values are for one bond. Changes of conformer and of hydrogen bonds, the moves of protons away from an intermediate's centre or within the reactants' and products' complexes, and a metal's uptake of water are all taken to be fast.", "barriers_and_rates": "The barrier is the largest rise in free energy along the path, from the separate reactants, their complex, or any intermediate that is reached before that rise's top. B3LYP-D4, with estimated thermal terms, judges which minima off the path are so reached. But where such a minimum seemed deep enough to raise the barrier, and its way in lay within about 30 kJ/mol of that top, ωB97M-V at 25 °C settles it for all methods. Every method's barrier is along the path that is lowest by ωB97M-V, which needn't be its own lowest. Rates are Eyring's, with no tunnelling or recrossing. The continuum is that of pure water at 25 °C at every temperature, which is a rough stand-in for a hot or concentrated bath, and its own entropy is counted in the energy. Bringing molecules together costs a gas's entropy here, so a barrier from the separate reactants probably grows too fast with temperature, by roughly 15 kJ/mol in 100 K, and these rates give no reliable activation energy."}, "known_errors": "These calculations missed their check against measurements, in every method. On 31 measured rates of molecules in water, ωB97M-V's barriers are 13 kJ/mol (17%) off on average, which is over a hundredfold in rate. It orders 49 of 53 clearly different pairs of molecules' rates rightly, but its differences are about as far off as the measured ones are large. Against 19 etch rates of Si, Ge and their compounds, each taken as one site's barrier, it's 27 kJ/mol (30%) off, and orders only 16 of 21 clear pairs rightly, so it doesn't predict selectivities. Its 22 activation energies are 30 kJ/mol (51%) too low on average. No molecule tested an oxidation, fluoride's attack on Si, or any bond of Si or Ge but Si–O, and nothing tested HfO₂, ZrO₂, a low-k film or any III–V compound but AlN. For bonds of Ge, ωB97M-V rightly makes SiGe slower than Si in TMAH, but with a barrier 40 kJ/mol (46%) too high. That of Ge in H₂O₂ is 57 (83%) too high, which wrongly makes it slower than Si there, though it really etches far faster. In our own tests, three new searches in place of the one, with an earlier and less thorough way of following them up, moved 102 barriers by 4 kJ/mol (6%) on average, 13 of them by over 10, and by at most 26. Converging and vibrating the structures again in a triple-zeta basis on every atom moved 21 smaller cases' barriers by 1.2 kJ/mol (1.4%) on average, and by at most 4. The forces leave out the grid's response. Adding it, on a finer grid, moved 34 structures' free energies by 0.3 kJ/mol on average (0.4% of a typical barrier), and by at most 3.", "separate_reactants": {"about": "The zero of every level is the cluster alone at 1 mol/L, and the etchant together with its waters at 1 mol/L, each in the continuum. That leaves out the coming together of HF and H₃O⁺ from a dilute bath, whose free energy is +21 kJ/mol by ωB97M-V at 1 mol/L, from three waters round each.", "cluster": {"centre": "Ge2", "centre's_charge": 0.05, "centre's_neighbours": [{"atoms": "Ge2–Si3", "group": "SiH₃, which leaves", "length_ang": 2.391, "bond_order": 1.0, "charge": 0.44}, {"atoms": "Ge2–Si1", "group": "SiH₃", "length_ang": 2.391, "bond_order": 1.0, "charge": 0.44, "angle_from_the_leaving_atom": 111}, {"atoms": "Ge2–H7", "group": "H", "length_ang": 1.545, "bond_order": 0.97, "charge": -0.07, "angle_from_the_leaving_atom": 109}, {"atoms": "Ge2–H8", "group": "H", "length_ang": 1.545, "bond_order": 0.97, "charge": -0.07, "angle_from_the_leaving_atom": 109}], "highest_filled_eV": -9.633, "lowest_empty_eV": 1.108}, "etchant_with_its_waters": {"molecules": "HF + H₃O⁺ + 3 H₂O", "highest_filled_eV": -12.274, "imaginary_modes_counted_as_real_per_cm": ["30i"]}}, "mechanism": "dissociative: the bond breaks before the new group binds", "lowest_path_found": [{"point": "the reactants' complex", "molecules": "GeSi₂H₈ + HF + H₃O⁺ + 3 H₂O", "free_energy_at_25_C_kJ_per_mol": {"ωB97M-V": 30.6, "PBE0-D3(BJ)": 26.8, "r²SCAN-D4": 31.0, "LC-ωPBE-D3(BJ)": 28.3, "ωB97M-V in C-PCM": 42.0}, "energy_without_thermal_terms_by_ωB97M-V_kJ_per_mol": -20.6, "centre": "Ge2", "centre's_charge": 0.06, "centre's_neighbours": [{"atoms": "Ge2–Si3", "group": "SiH₃, which leaves", "length_ang": 2.391, "bond_order": 1.0, "charge": 0.44}, {"atoms": "Ge2–Si1", "group": "SiH₃", "length_ang": 2.392, "bond_order": 1.0, "charge": 0.43, "angle_from_the_leaving_atom": 111}, {"atoms": "Ge2–H12", "group": "H", "length_ang": 1.544, "bond_order": 0.97, "charge": -0.06, "angle_from_the_leaving_atom": 110}, {"atoms": "Ge2–H13", "group": "H", "length_ang": 1.547, "bond_order": 0.96, "charge": -0.08, "angle_from_the_leaving_atom": 109}], "imaginary_modes_counted_as_real_per_cm": ["31i"]}, {"point": "saddle 1", "what": "Between the two ends of its descents, Ge2–Si3 breaks, H17 moves from F4 to Si3 and H18 moves from O5 to F4.", "unstable_mode_per_cm": "1077i", "that_mode_mostly_changes": ["F4–H17", "Si3–H17"], "free_energy_at_25_C_kJ_per_mol": {"ωB97M-V": 187.1, "PBE0-D3(BJ)": 186.0, "r²SCAN-D4": 178.3, "LC-ωPBE-D3(BJ)": 190.8, "ωB97M-V in C-PCM": 190.4}, "energy_without_thermal_terms_by_ωB97M-V_kJ_per_mol": 139.4, "centre": "Ge2", "centre's_charge": 0.27, "centre's_neighbours": [{"atoms": "Ge2–Si3", "group": "SiH₃, which leaves", "length_ang": 2.663, "bond_order": 0.47, "charge": 0.63}, {"atoms": "Ge2–Si1", "group": "SiH₃", "length_ang": 2.394, "bond_order": 0.96, "charge": 0.5, "angle_from_the_leaving_atom": 127}, {"atoms": "Ge2–H12", "group": "H", "length_ang": 1.535, "bond_order": 0.96, "charge": -0.04, "angle_from_the_leaving_atom": 91}, {"atoms": "Ge2–H13", "group": "H", "length_ang": 1.534, "bond_order": 0.96, "charge": -0.04, "angle_from_the_leaving_atom": 89}, {"atoms": "Ge2–H17", "group": "H", "length_ang": 1.843, "bond_order": 0.38, "charge": 0.15, "angle_from_the_leaving_atom": 41}], "other_changing_bonds": [{"atoms": "Si3–H17", "length_ang": 1.756, "bond_order": 0.39}, {"atoms": "F4–H17", "length_ang": 1.384, "bond_order": 0.18}, {"atoms": "F4–H18", "length_ang": 1.444, "bond_order": 0.19}, {"atoms": "O5–H18", "length_ang": 1.031, "bond_order": 0.64}]}, {"point": "intermediate 1", "what": "an intermediate with the bond broken and nothing in its place", "molecules": "GeSiH₅⁺ + SiH₄ + HF + 4 H₂O", "free_energy_at_25_C_kJ_per_mol": {"ωB97M-V": 130.3, "PBE0-D3(BJ)": 151.7, "r²SCAN-D4": 144.7, "LC-ωPBE-D3(BJ)": 147.4, "ωB97M-V in C-PCM": 136.5}, "energy_without_thermal_terms_by_ωB97M-V_kJ_per_mol": 83.5, "centre": "Ge2", "centre's_charge": 0.51, "centre's_neighbours": [{"atoms": "Ge2–Si3", "group": "SiH₄, which leaves", "length_ang": 3.037, "bond_order": 0.18, "charge": 0.78}, {"atoms": "Ge2–Si1", "group": "SiH₃", "length_ang": 2.401, "bond_order": 0.96, "charge": 0.52, "angle_from_the_leaving_atom": 119}, {"atoms": "Ge2–H12", "group": "H", "length_ang": 1.537, "bond_order": 0.95, "charge": -0.04, "angle_from_the_leaving_atom": 79}, {"atoms": "Ge2–H13", "group": "H", "length_ang": 1.529, "bond_order": 0.97, "charge": -0.03, "angle_from_the_leaving_atom": 94}]}, {"point": "held point 1", "what": "No lower saddle was found for this part, in which Ge2–F4 forms, H19 moves from F4 to O6 and H26 moves from O6 to O5. In its place this is the structure relaxed with Ge2–F4 held apart, from which DFT falls to the bonded side when it's let go.", "force_left_on_that_bond_eV_per_ang": 0.03, "free_energy_at_25_C_kJ_per_mol": {"ωB97M-V": 140.0, "PBE0-D3(BJ)": 159.4, "r²SCAN-D4": 157.1, "LC-ωPBE-D3(BJ)": 157.7, "ωB97M-V in C-PCM": 143.9}, "energy_without_thermal_terms_by_ωB97M-V_kJ_per_mol": 88.5, "centre": "Ge2", "centre's_charge": 0.51, "centre's_neighbours": [{"atoms": "Ge2–Si3", "group": "SiH₄, which leaves", "length_ang": 3.095, "bond_order": 0.17, "charge": 0.79}, {"atoms": "Ge2–Si1", "group": "SiH₃", "length_ang": 2.4, "bond_order": 0.96, "charge": 0.51, "angle_from_the_leaving_atom": 115}, {"atoms": "Ge2–F4", "group": "FH", "length_ang": 3.369, "bond_order": 0, "charge": -0.57, "hydrogen_bonds_accepted": 0, "angle_from_the_leaving_atom": 147}, {"atoms": "Ge2–H12", "group": "H", "length_ang": 1.525, "bond_order": 0.97, "charge": -0.03, "angle_from_the_leaving_atom": 95}, {"atoms": "Ge2–H13", "group": "H", "length_ang": 1.534, "bond_order": 0.96, "charge": -0.03, "angle_from_the_leaving_atom": 81}]}, {"point": "the products' complex", "molecules": "GeSiH₅F + SiH₄ + H₃O⁺ + 3 H₂O", "free_energy_at_25_C_kJ_per_mol": {"ωB97M-V": 9.8, "PBE0-D3(BJ)": 31.8, "r²SCAN-D4": 25.7, "LC-ωPBE-D3(BJ)": 21.5, "ωB97M-V in C-PCM": 18.0}, "energy_without_thermal_terms_by_ωB97M-V_kJ_per_mol": -35.7, "centre": "Ge2", "centre's_charge": 0.71, "centre's_neighbours": [{"atoms": "Ge2–Si3", "group": "SiH₄, which leaves", "length_ang": 4.467, "bond_order": 0, "charge": 0.56}, {"atoms": "Ge2–Si1", "group": "SiH₃", "length_ang": 2.398, "bond_order": 0.97, "charge": 0.44}, {"atoms": "Ge2–F4", "group": "F", "length_ang": 1.844, "bond_order": 0.54, "charge": -0.56, "hydrogen_bonds_accepted": 2}, {"atoms": "Ge2–H12", "group": "H", "length_ang": 1.535, "bond_order": 0.95, "charge": -0.07}, {"atoms": "Ge2–H13", "group": "H", "length_ang": 1.536, "bond_order": 0.95, "charge": -0.07}], "imaginary_modes_counted_as_real_per_cm": ["10i"]}], "barrier": {"at_25_C_kJ_per_mol": {"ωB97M-V": 187.1, "PBE0-D3(BJ)": 186.0, "r²SCAN-D4": 178.3, "LC-ωPBE-D3(BJ)": 190.8, "ωB97M-V in C-PCM": 190.4}, "range_over_the_methods_kJ_per_mol": 12.5, "that_range_as_percent_of_ωB97M-V's_barrier": 7, "by_ωB97M-V_it_runs": "from the separate reactants to saddle 1", "its_parts_by_ωB97M-V_kJ_per_mol": {"energy_in_a_vacuum": 90.2, "the_continuum": 49.2, "zero_point_energy": -1.0, "thermal_enthalpy": 3.7, "minus_T_times_entropy": 44.9}, "the_same_rise_by_the_structures'_B3LYP-D4_kJ_per_mol": 185.3}, "rates": [{"celsius": 25, "barrier_by_ωB97M-V_kJ_per_mol": 187.1, "log10_of_the_rate_per_second_with_1_mol_per_L_of_etchant_with_its_parts_together": {"ωB97M-V": -20.0, "PBE0-D3(BJ)": -19.8, "r²SCAN-D4": -18.4, "LC-ωPBE-D3(BJ)": -20.6, "ωB97M-V in C-PCM": -20.6}}, {"celsius": 80, "barrier_by_ωB97M-V_kJ_per_mol": 195.8, "log10_of_the_rate_per_second_with_1_mol_per_L_of_etchant_with_its_parts_together": {"ωB97M-V": -16.1, "PBE0-D3(BJ)": -15.9, "r²SCAN-D4": -14.8, "LC-ωPBE-D3(BJ)": -16.6, "ωB97M-V in C-PCM": -16.6}}], "net_reaction": {"about": "That bond's reaction with the neutral reagent, between separate molecules in the continuum with no explicit water, each at 1 mol/L but for water, which is pure. Against eight measured equilibria, ωB97M-V's net reactions are 28 kJ/mol (109%) too favourable for the four in which HF replaces a borate's OH, and 6 (47%) off on average for the rest. Against the NBS tables (Wagman et al., J. Phys. Chem. Ref. Data 11, Suppl. 2, 1982), ωB97M-V in SMD hydrates a lone HF 14 kJ/mol (43%) too weakly, and a water 4 kJ/mol (16%) too strongly, which by itself makes the side with HF too high.", "smiles": "F + [SiH3][GeH2][SiH3] >> [F][GeH2][SiH3] + [SiH4]", "free_energy_at_25_C_kJ_per_mol": {"ωB97M-V": -35.2, "PBE0-D3(BJ)": -17.0, "r²SCAN-D4": -30.0, "LC-ωPBE-D3(BJ)": -25.3, "CCSD(T)": -23.0, "ωB97M-V in C-PCM": -32.1}, "energy_without_thermal_terms_by_ωB97M-V_kJ_per_mol": -26.7}, "other_saddles_or_held_points": {"about": "These are the structures' own B3LYP-D4 energies, with no thermal terms, above the reactants' complex. None is on the paths above.", "list": [{"between": ["the reactants' complex", "a side reaction's product"], "is_a_saddle": true, "energy_kJ_per_mol": 153.0, "changing_bonds_ang": ["Ge–Si 2.65", "Ge–H 1.86", "Si–F 2.79", "F–H 1.36"]}, {"between": ["the products' complex", "an intermediate with the bond broken and a new group on the centre"], "is_a_saddle": true, "energy_kJ_per_mol": 204.1, "changing_bonds_ang": ["Si–H 2.47"]}, {"between": ["the reactants' complex", "an intermediate with the bond broken and a new group on the centre"], "is_a_saddle": true, "energy_kJ_per_mol": 205.6, "changing_bonds_ang": ["Ge–Si 3.27", "Ge–F 1.90"]}]}, "starts_in_the_search": 25106, "series": ["Ge–SiH₃, with H or SiH₃ on the centre, in which what changes is the number of SiH₃ groups on the centre", "Ge(SiH₃)–SiH₃, with H or OH on the centre, in which what changes is the number of OH groups on the centre", "Ge(SiH₃)–SiH₃, with H or F on the centre, in which what changes is the number of F groups on the centre", "MH₂ with two M′H₃ groups, one of which leaves, in which what changes is the elements M and M′", "GeH₂(SiH₃)–SiH₃ with each etchant"], "structures_ang": {"the separate cluster": ["Si -1.481 -1.152 -0.720", "Ge -0.502 0.791 0.270", "Si 1.864 0.550 0.514", "H -1.223 -2.344 0.131", "H -2.951 -0.991 -0.875", "H -0.888 -1.396 -2.061", "H -0.806 2.025 -0.609", "H -1.141 1.042 1.655", "H 2.465 1.764 1.126", "H 2.170 -0.618 1.382", "H 2.494 0.328 -0.813"], "the reactants' complex": ["Si -1.165 -1.472 -0.607", "Ge 0.708 -2.643 0.309", "Si 0.638 -2.637 2.699", "F -1.396 2.818 0.935", "O -1.935 2.518 -1.351", "O 0.258 1.523 -2.570", "O 1.914 1.023 -0.484", "O 0.738 1.573 1.583", "H -2.395 -2.292 -0.451", "H -0.966 -1.189 -2.053", "H -1.363 -0.187 0.107", "H 0.729 -4.094 -0.219", "H 2.024 -1.976 -0.155", "H -0.579 -3.339 3.184", "H 1.836 -3.295 3.283", "H 0.590 -1.230 3.182", "H 2.154 0.081 -0.504", "H 1.260 1.293 0.640", "H -1.648 2.668 -0.098", "H -1.151 2.134 -1.832", "H 0.057 0.722 -3.084", "H 0.643 2.146 -3.208", "H 1.324 1.174 -1.271", "H -2.654 1.873 -1.450", "H 0.497 0.761 2.065", "H -0.120 2.049 1.349"], "saddle 1": ["Si 0.456 2.723 2.091", "Ge -0.571 2.574 -0.066", "Si -2.127 0.613 -0.974", "F -1.412 0.207 1.666", "O 0.486 -1.367 1.478", "O -0.239 -3.248 -0.118", "O 2.018 -0.257 -0.253", "O 0.998 -1.919 -2.215", "H 1.291 3.951 2.081", "H 1.305 1.534 2.315", "H -0.603 2.837 3.119", "H -1.652 3.620 -0.373", "H 0.372 2.358 -1.256", "H -2.148 1.402 -2.224", "H -3.472 0.513 -0.376", "H -1.438 -0.677 -1.155", "H -1.335 1.011 0.543", "H -0.316 -0.730 1.595", "H 0.166 -2.168 0.922", "H 1.153 -0.887 0.861", "H 0.189 -2.903 -0.938", "H 0.172 -4.110 0.051", "H 2.970 -0.397 -0.128", "H 1.767 -0.801 -1.037", "H 0.363 -1.482 -2.806", "H 1.604 -2.397 -2.804"], "intermediate 1": ["Si -0.588 2.211 2.220", "Ge -0.242 2.439 -0.145", "Si -1.073 0.182 -2.000", "F 1.524 0.300 1.160", "O 0.294 -1.708 1.296", "O -2.195 -1.022 0.513", "O 1.427 -2.908 -0.819", "O 2.275 -0.358 -1.392", "H 0.687 2.525 2.896", "H -1.628 3.207 2.571", "H -1.067 0.842 2.499", "H -1.314 3.132 -1.000", "H 1.155 2.570 -0.751", "H -0.659 -1.219 -1.859", "H -2.519 0.443 -2.026", "H -0.337 0.924 -3.041", "H -0.571 0.802 -0.640", "H 0.666 -2.261 0.551", "H -0.646 -1.503 1.044", "H 0.941 -0.630 1.249", "H -2.675 -0.486 1.165", "H -2.797 -1.753 0.299", "H 1.837 -2.061 -1.124", "H 2.171 -3.486 -0.589", "H 3.208 -0.182 -1.586", "H 2.126 -0.002 -0.490"], "held point 1": ["Si -0.560 -2.235 -1.877", "Ge -0.391 -1.742 0.465", "Si 2.496 -1.262 1.471", "F -3.087 -0.439 -1.079", "O -1.102 2.195 1.674", "O -1.930 1.711 -0.811", "O 0.764 1.656 -1.602", "O 1.431 1.381 1.032", "H 0.606 -3.089 -2.203", "H -1.826 -2.978 -2.056", "H -0.525 -0.969 -2.637", "H -0.956 -0.472 1.093", "H -0.285 -2.912 1.452", "H 2.821 -2.702 1.519", "H 2.019 -0.750 2.763", "H 3.507 -0.477 0.748", "H 1.285 -1.245 0.464", "H -1.485 1.577 2.316", "H -2.636 0.443 -0.963", "H -0.163 1.902 1.560", "H -2.458 2.461 -1.128", "H 1.302 1.473 0.054", "H -0.210 1.648 -1.469", "H 0.948 0.907 -2.189", "H 2.136 2.008 1.257", "H -1.702 1.910 0.146"], "the products' complex": ["Si -0.413 2.120 2.692", "Ge 0.801 2.996 0.820", "Si 1.203 -1.436 1.202", "F 0.223 1.974 -0.602", "O -2.142 0.532 -0.835", "O -0.901 -3.588 -1.327", "O -0.937 -1.194 -2.308", "O 1.351 -0.047 -2.121", "H -1.796 1.823 2.247", "H 0.244 0.886 3.182", "H -0.422 3.150 3.759", "H 2.317 2.760 0.776", "H 0.414 4.408 0.353", "H 2.138 -0.289 1.112", "H 1.621 -2.499 0.257", "H 1.221 -1.975 2.585", "H -1.410 -3.649 -0.502", "H 1.707 0.279 -2.963", "H -2.384 0.184 0.039", "H -1.390 1.136 -0.666", "H -0.168 -0.983 0.871", "H 0.002 -3.846 -1.079", "H -0.914 -2.126 -1.891", "H 0.011 -0.798 -2.288", "H 1.111 0.753 -1.610", "H -1.489 -0.572 -1.705"]}, "run_times": ["search by a learned potential (OrbMol-v2) plus a model of solvation, 3 runs (26 atoms): 756 to 815 s each on 32 vCPUs (AMD EPYC).", "convergence of saddles, with the descents to their ends, by B3LYP-D4 in C-PCM water, in PySCF, 16 runs (26 atoms): 72 to 1,912 s each on 8 vCPUs (AMD EPYC, Intel Xeon).", "relaxation of the lowest candidates by B3LYP-D4 in C-PCM water, in PySCF, 5 runs (26 atoms): 473 to 783 s each on 8 vCPUs (AMD EPYC, Intel Xeon).", "vibrations by B3LYP-D4 in C-PCM water, in PySCF, 5 runs (26 atoms): 605 to 876 s each on 16 vCPUs (AMD EPYC, Intel Xeon).", "def2-TZVPD single points in PySCF, in four functionals in SMD water, and in ωB97M-V also in C-PCM and a vacuum, 14 runs (2 to 26 atoms): 11 to 837 s each on 4 vCPUs (AMD EPYC, Intel Xeon).", "search by a learned potential (OrbMol-v2) plus a model of solvation, 2 runs (11 to 15 atoms): 19 to 392 s each on 16 vCPUs (AMD EPYC).", "relaxation of the lowest candidates by B3LYP-D4 in C-PCM water, in PySCF, 5 runs (2 to 15 atoms): 12 to 165 s each on 4 vCPUs (AMD EPYC, Intel Xeon).", "vibrations by B3LYP-D4 in C-PCM water, in PySCF, 5 runs (2 to 15 atoms): 7 to 311 s each on 4 vCPUs (AMD EPYC, Intel Xeon).", "search by a learned potential (OrbMol-v2) plus a model of solvation, 3 runs (2 to 8 atoms): 11 to 25 s each on 4 vCPUs (AMD EPYC)."]}